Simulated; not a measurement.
{"formula": "Tl2SnF6", "space_group": "P-3m1", "property": "electric field gradients and quadrupole couplings", "method": {"name": "r²SCAN", "program": "dft", "known_error": "In our tests on 74 crystals, 83 quadrupole couplings of various elements lay typically 10% from the measured ones, and within 25% four times in five, though small ones can be far off."}, "notes": ["The gradients are for atoms at rest. Vzz is the tensor's principal value of largest size.", "Spin–orbit coupling is left out, which can move the gradients at and beside Tl and Sn. In our tests it moved some heavy elements' by next to nothing, and Bi's in Bi₂Se₃ by over half.", "We haven't compared a gradient at Tl with measurement, so the known error doesn't cover it.", "The remaining notes are on the crystal's structure and ground state.", "Without spin–orbit coupling, the gap in r²SCAN of a halide of Tl or Pb is typically about 10% too narrow.", "With spin–orbit coupling a gap in r²SCAN is usually too narrow, so it needn't be nearer the real one than the gap without."], "caution": "The crystal's structure or ground state is in some doubt; see the notes after the results.", "values": {"sites": {"Tl": {"Vzz_1e21_V_per_m2": -0.128, "asymmetry": 0.0}, "Sn": {"Vzz_1e21_V_per_m2": 2.62, "asymmetry": 0.0}, "F": {"Vzz_1e21_V_per_m2": 10.9, "asymmetry": 0.14, "Vzz_axis": "towards a neighbouring Sn"}}}, "structure": {"cell": {"a": 6.042, "c": 4.798}, "sites": [["Tl", "2d", "1/3", "2/3", 0.3124], ["Sn", "1a", 0, 0, 0], ["F", "6i", 0.1574, 0.8426, 0.7715]], "relaxed_in": "r²SCAN", "starting_structure": "a calculated one from the Materials Project"}, "ground_state": {"method": "r²SCAN", "program": "dft", "energy_above_hull_meV_per_atom": 0, "magnetic_order": "none"}, "notes_on_the_results": {"notes": ["Among the atoms of F, Vzz lies along 3 different directions.", "By Löwdin's projections, F's p orbital along the axis of Vzz holds 1.77 electrons, and the two across it 1.93 each on average. These counts move charge from anions to cations, so they compare only between sites with like neighbours, and to about 0.03 electron. In our tests an imbalance of under 0.2 electron followed the gradient poorly.", "The remaining notes are on the crystal's structure and ground state.", "Learned potentials relaxed some other structures of this formula and put them higher, and DFT didn't calculate them, so one may still be lower."]}, "run_times": {"this_property": ["r²SCAN single point with electric field gradients (9 atoms, 252 k-points): 5 s on 4 vCPUs (AMD EPYC).", "r²SCAN single point (9 atoms, 252 k-points): 6 s on 4 vCPUs (AMD EPYC).", "Together these used 44 vCPU-seconds."]}}